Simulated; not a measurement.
{"formula": "Ta2GaC", "space_group": "P6_3/mmc", "property": "orbital make-up of the electronic states", "method": {"name": "r²SCAN, with Löwdin's projections of the states", "program": "our DFT code", "known_error": "In our tests on 61 crystals, our DFT code and VASP agreed within 0.05 eV on a centre and 1 point on a share nine times in ten, but another choice of orbitals often changes a share by 10 to 60% of itself, and typically moves a centre by 0.1 eV, or by 0.3 for an early metal's d and 0.7 for a metal's p."}, "notes": ["Our DFT code projects the states on free atoms' orbitals, made orthogonal by Löwdin's method, and our own script averages over energy, so counts and shares are approximate.", "A shell's centre is the mean energy of the middle 80% of its filled states, over all its element's atoms, and its marks are the means around their 10% and 90% points. Its count includes its share of the bonds, so a formally empty shell has one too.", "Energies are from the Fermi level, and states are counted down to −17 eV. A shell may have gaps between its marks, so its centre is a mean and needn't be a level. Weight in a distant band can pull a mark far out, and the centre too.", "Densities of states are of both spins, and are converged to about 5%, except beside narrow peaks and in dips. Those at the Fermi level are averaged over about 0.1 eV, so beside a steep edge they take in its tail.", "The rest of the states lies in shells that aren't named, such as most elements' outer s, or in no orbital, as between the atoms. Most metals' empty p shells aren't projected on, so their neighbours' counts and shares take in part of that weight.", "These states are calculated without spin–orbit coupling, which would split Ta 5d."], "structure": {"cell": {"a": 3.105, "c": 13.572}, "sites": [["Ta", "4f", "1/3", "2/3", 0.5909], ["Ga", "2c", "1/3", "2/3", 0.25], ["C", "2a", 0, 0, 0]], "relaxed_in": "r²SCAN", "starting_structure": "a calculated one from the Materials Project"}, "values": {"filled_shells": {"Ta 5d": {"electrons_per_atom": 3.9, "centre_eV": -3.73, "lower_mark_eV": null, "upper_mark_eV": -0.8}, "Ga 4s": {"electrons_per_atom": 1.1, "centre_eV": -6.96, "lower_mark_eV": -9.5, "upper_mark_eV": -3.8}, "Ga 4p": {"electrons_per_atom": 2.2, "centre_eV": -3.58, "lower_mark_eV": -8.1, "upper_mark_eV": -1.5}, "C 2p": {"electrons_per_atom": 3.2, "centre_eV": -5.42, "lower_mark_eV": -7.2, "upper_mark_eV": -3.6}}, "states_at_the_fermi_level_per_eV_per_atom": 0.38, "mean_states_per_eV_per_atom_in_ranges_from_the_fermi_level": {"−1.5 to 0 eV": 0.28, "−0.3 to 0 eV": 0.37, "0 to 0.3 eV": 0.34, "0 to 1.5 eV": 0.47}, "shares_at_the_fermi_level_percent": {"Ta 5d": 84, "Ga 4p": 8, "C 2p": 4, "Ga 4s": 1, "the rest": 3}, "states_at_the_fermi_level_per_eV_per_atom_of_its_element": {"Ta 5d": 0.63, "Ga 4s": 0.008, "Ga 4p": 0.12, "C 2p": 0.065}}, "ground_state": {"method": "r²SCAN", "program": "our DFT code", "energy_above_hull_meV_per_atom": 0, "magnetic_order": "none"}, "notes_on_the_results": {"notes": ["Part of Ta 5d lies far down, among the s bands, which pull its lower mark down to −8.7 eV, so that isn't given as a value.", "Within 1.5 eV of the Fermi level the density of states, per eV and atom and averaged over about 0.1 eV, is highest (0.63) at +1.30 eV. Within 1.5 eV of the Fermi level it is lowest (0.21) at −1.00 eV."]}, "run_times": {"this_property": ["Our DFT code, r²SCAN single point with density of states (8 atoms, 507 k-points, 2,880-point k-mesh for the density of states): 14 s on 4 vCPUs (AMD EPYC)."]}}